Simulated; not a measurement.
{"formula": "La3Ni2", "space_group": "R-3c", "property": "relaxed structure and formation energy", "method": {"name": "r²SCAN", "program": "dft", "known_error": "On alloys and other crystals with few anions or none in our tests, it missed measured formation enthalpies by 0.05 eV per atom and volumes by 1.5% on average. Its competing phases and elements may have used any of our builds. Put on one zero, their energies agreed within 0.13 meV per atom in nine of ten, but about one magnetic run in fifty ended in another state."}, "notes": ["A learned potential took the relaxation's first steps, and DFT finished it. No distortion of lower symmetry was looked for, except any that an order of spins or orbitals brings, so the crystal may be unstable against one.", "The hull is built from a list of measured and predicted phases of these elements, in the same method. Most of those were relaxed by a learned potential and then loosely by DFT, which in a few left the potential's cell as it was.", "In our tests the cohesive energies of 22 transition metals missed by 0.4 eV per atom on average, and a compound carries its elements' errors in proportion.", "The states at the Fermi level are averaged over about 0.1 eV.", "The formation energy is relative to double hcp La and ferromagnetic fcc Ni."], "values": {"formation_energy_eV_per_atom": -0.185, "energy_above_hull_meV_per_atom": 47, "cohesive_energy_eV_per_atom": 4.4, "band_gap_eV": 0.0, "states_at_fermi_level_per_eV_per_atom": 0.69, "unenhanced_sommerfeld_coefficient_mJ_per_K2_per_mol_of_atoms": 1.63, "density_g_per_cm3": 6.53, "volume_Å3_per_atom": 27.17, "magnetic_order": "none", "dimensions_of_bonding": 3, "is_polar": false, "nearest_neighbours_Å": {"Ni–Ni": 2.46, "La–Ni": 2.86}, "neighbours": {"La": "4 Ni (2 at 2.86 and 2 at 2.97 Å) and 8 La (4 at 3.85 and 4 at 3.90 Å)", "Ni": "1 Ni at 2.46 Å and 6 La (3 at 2.86 and 3 at 2.97 Å)"}, "lowest_mixture_of_other_formulas": [{"formula": "LaNi", "space_group": "Cmcm", "share_of_atoms": 0.5, "formation_energy_eV_per_atom": -0.264, "structure_is_from": "the Materials Project"}, {"formula": "La7Ni3", "space_group": "P6_3mc", "share_of_atoms": 0.5, "formation_energy_eV_per_atom": -0.2, "structure_is_from": "the Materials Project"}], "energy_above_that_mixture_meV_per_atom": 47}, "structure": {"cell": {"a": 6.998, "c": 19.221}, "sites": [["La", "18e", 0.3684, 0, 0.25], ["Ni", "12c", 0, 0, 0.186]], "relaxed_in": "r²SCAN", "before_relaxation": {"source": "a calculated one from the Alexandria database", "space_group": "R-3c", "cell": {"a": 7.024, "c": 19.257}, "sites": [["La", "18e", 0.3674, 0, 0.25], ["Ni", "12c", 0, 0, 0.1846]]}}, "notes_on_the_results": {"notes": ["Another structure of this formula, one built by analogy with a form of Gd₃Ni₂, in space group C2/m, lies 43 meV per atom below the crystal. That structure has a formation energy of −0.227 eV per atom and 26.0 Å³ per atom, and is listed with 10 atoms in its primitive cell. On its own mesh of k-points, that structure's gap is zero in r²SCAN.", "No lower state came from starting with parallel or opposed spins."]}, "run_times": {"relaxation_and_ground_state": ["The learned potential PET-OMat, first guess at the structure, which DFT may not use (10 atoms): 7 s on 4 vCPUs (Intel Xeon).", "r²SCAN single point, 8 runs (10 atoms): from 14 s (128 k-points, light settings) to 46 s (5×5×5 k-mesh, spin-polarised, light settings) on 4 vCPUs (Intel Xeon), summing to 3.5 min.", "r²SCAN single point, 4 runs (spin-polarised, light settings): from 13 s (10 atoms, 5×5×5 k-mesh) to 40 s (20 atoms, 64 k-points) on 16 vCPUs, summing to 85 s.", "r²SCAN relaxation (10 atoms, 162 k-points, 5 steps): 7 s on 16 vCPUs (AMD EPYC).", "r²SCAN single point with band energies (10 atoms, 196 k-points, bands at 94 k-points): 14 s on 16 vCPUs (Intel Xeon).", "Together these used 43 vCPU-minutes."]}}